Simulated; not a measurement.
{"formula": "BaPdTe", "space_group": "I4_1md", "property": "point defect", "of": {"defect": "Se on Te's site"}, "method": {"name": "r²SCAN+rVV10 supercell at one k-point, searched from several starting structures in PBEsol, corrected for its size, and set against HSE06's band edges", "program": "VASP 6.6.1, with our DFT code for the band edges and the permittivity, and pydefect 0.10.1 for the correction"}, "notes": ["Charges from +2 to −2 were calculated, in a supercell of 54 atoms whose images lie 12.8 Å apart. There, at one mean-value k-point, away from Γ, VASP relaxed 15 defect structures with PBEsol, and then, with r²SCAN+rVV10, the best at each charge that the defect held. A relaxation stops, often at its first step in the second functional, once it is predicted to gain under 4 meV more in the first or 8 meV in the second, and that gain is counted. One that runs out of steps may have up to 50 meV left. The size correction (after Kumagai and Oba) uses a static permittivity of 16.5 to 17.1 by axis.", "The remaining notes are on the crystal's structure and ground state.", "Without spin–orbit coupling, a narrow gap in r²SCAN+rVV10 of a compound of Sb, Te, Hg or Tl can be too wide as well as too narrow."], "caution": "Some of these results are doubtful; see the notes after them.", "structure": {"cell": {"a": 4.625, "c": 16.292}, "sites": [["Ba", "4a", 0, 0, 0], ["Pd", "4a", 0, 0, 0.4178], ["Te", "4a", 0, 0, 0.584]], "relaxed_in": "r²SCAN+rVV10", "starting_structure": "a calculated one from the Alexandria database"}, "values": {"host_band_gap_eV": 1.07, "stable_charges": [0], "transition_levels": [], "formation_energy_with_fermi_level_at_valence_band_top_eV": {"0": 0.53, "-1": 1.81}, "formation_energy_with_fermi_level_in_mid_gap_eV": 0.53, "growth_for_these_energies": {"favours_the_defect": "most", "chemical_potentials_from_elements_at_0_K_eV": {"Se": -1.87, "Te": -1.31}, "in_equilibrium_with": ["the phases into which the crystal would decompose, in its place", "solid BaTe from the Materials Project", "solid BaSe from the Materials Project"]}}, "ground_state": {"method": "r²SCAN+rVV10", "program": "our DFT code", "energy_above_hull_meV_per_atom": 60, "magnetic_order": "none"}, "notes_on_the_results": {"notes": ["Aligned by the mean electrostatic potential, HSE06's valence-band top lies 0.31 eV below r²SCAN+rVV10's, and its conduction-band bottom 0.18 eV above r²SCAN+rVV10's, whose gap is 0.59 eV with the supercell's settings. These values leave out spin–orbit coupling, which hardly changes the ground state's gap. Unless it is said below, a deep level stays put while those edges move, so its depth changes by that edge's shift.", "The defect is neutral at every Fermi level, with no level in the gap. No negative state was found to be stable in the gap (though the crossing (0/−1) lies only 0.20 eV inside the conduction band).", "At a charge of 0, it has 3 Pd at 2.59 to 2.63 Å, where Te had 3 Pd at 2.69 Å.", "These energies put the crystal 60 meV per atom above its competing phases of other formulas, so it is taken as level with them, which narrows the chemical potentials' range or fixes them.", "No growth is in equilibrium with so unstable a crystal. Its own atoms' chemical potentials are on average 0.06 eV higher than those that are used, and one element's may be many times that, which would shift the formation energies, but not the levels.", "At a charge of −1, where it isn't stable, the last carriers may be the band's own, which only so small a cell holds near the defect. An electron that might trap itself beside it wasn't sought. Only the nearest neighbours are listed, so longer bonds may be left out.", "The remaining notes are on the crystal's structure and ground state.", "Another structure of this formula, one from Alexandria in space group P6_3/mmc, lies 11 meV per atom below the crystal."], "on_the_method": {"known_error": "This sort of defect wasn't checked systematically, but donors' levels deeper than 0.1 eV were 0.4 eV from measured ones on average, and anion vacancies' 0.6 eV; formation energies were 0.5 eV off for Schottky and Frenkel pairs, nearly all in halides, and a like calculation of neutral oxygen vacancies was 0.8 eV off."}}, "run_times": {"this_property": ["Our DFT code, r²SCAN single point, 2 runs (6 atoms): 8 s (75 k-points) and 12 s (243 k-points) on 4 vCPUs (AMD EPYC).", "Our DFT code, r²SCAN single point with band energies, 3 runs (6 atoms, 147 k-points): from 10 s (bands at 9 k-points) to 23 s (bands at 87 k-points) on 4 vCPUs, summing to 43 s.", "Our DFT code, HSE06 single point with band energies (6 atoms, 147 k-points, bands at 5 k-points): 2.5 min on 16 vCPUs (AMD EPYC).", "Our DFT code, HSE06 single point (6 atoms, 147 k-points): 64 s on 16 vCPUs (Intel Xeon).", "Our DFT code, r²SCAN DFPT Γ-point phonons, permittivity and Born charges with their ground state (6 atoms, 243 k-points, further k-points of its own for the field's response): 82 s on 16 vCPUs (AMD EPYC).", "pydefect, finite-size charge corrections, 13 runs: 2 s each on 4 vCPUs (AMD EPYC), summing to 26 s.", "Its runs, timed or not, include those on the perfect crystal, and any on an element, but not those behind its hull of competing phases."]}}